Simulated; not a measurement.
{"formula": "IrAs3", "space_group": "Im-3", "property": "stiffness", "units": {"bulk modulus": "GPa", "isotropic shear modulus": "GPa", "isotropic Young's modulus": "GPa", "elastic constant C₁₁": "GPa", "elastic constant C₁₂": "GPa", "elastic constant C₁₃": "GPa", "elastic constant C₃₃": "GPa", "elastic constant C₄₄": "GPa", "elastic constant C₆₆": "GPa"}, "notes": ["The starting structure is a measured one from the Crystallography Open Database, with 16 atoms in the primitive cell.", "A method without structure_from relaxed the crystal itself. Its time sums all of its runs on this crystal, with any search of magnetic orders. A method with structure_from starts from that ground state, whose runs its time leaves out, and so does one with relaxed_again_from, which then relaxes the crystal by its own method. Runs on elements and free atoms, which many crystals share, are mostly left out too. Machines differ, so like runs' times can differ severalfold. K-points are counted before symmetry."], "notes_on_several_methods": [{"methods": ["HSE06", "HSE06+D3", "HSEsol", "PBE0", "r²SCAN0", "r²SCANh"], "note": "Those differ slightly, which adds to the error of any difference between the runs, and can by itself fail a check."}], "calculated": {"learned potentials": [{"method": "PET-MAD, Reuss's bound at 300 K, on a structure that the potential relaxed and DFT didn't", "program": "the learned potential PET-MAD", "relaxed_again_from": "r²SCAN", "calculation": "quasi-harmonic phonons in a learned potential", "values": {"bulk modulus": 119}, "details": {"bulk modulus": "and 124.2 at 0 K without vibrations"}, "vCPU_hours": 0.17, "longest_run": "The learned potential PET-MAD, relaxation, and quasi-harmonic phonons in supercells (16-atom unit cell): 2.4 min on 4 vCPUs (AMD EPYC)"}, {"method": "PET-OMAD, Reuss's bound at 300 K, on a structure that the potential relaxed and DFT didn't", "program": "the learned potential PET-OMAD", "relaxed_again_from": "r²SCAN", "calculation": "quasi-harmonic phonons in a learned potential", "values": {"bulk modulus": 126}, "details": {"bulk modulus": "and 129.1 at 0 K without vibrations"}, "vCPU_hours": 0.18, "longest_run": "The learned potential PET-OMAD, relaxation, and quasi-harmonic phonons in supercells (16-atom unit cell): 2.5 min on 4 vCPUs (AMD EPYC)"}, {"method": "PET-OMat, Reuss's bound at 300 K, on a structure that the potential relaxed and DFT didn't", "program": "the learned potential PET-OMat", "relaxed_again_from": "r²SCAN", "calculation": "quasi-harmonic phonons in a learned potential", "values": {"bulk modulus": 117}, "details": {"bulk modulus": "and 120.5 at 0 K without vibrations"}, "vCPU_hours": 0.18, "longest_run": "The learned potential PET-OMat, relaxation, and quasi-harmonic phonons in supercells (16-atom unit cell): 2.5 min on 4 vCPUs (AMD EPYC)"}], "the local density approximation": [{"method": "LDA", "program": "our DFT code", "structure_from": "LDA", "calculation": "small strains", "values": {"bulk modulus": 151, "isotropic shear modulus": 93.4, "isotropic Young's modulus": 232, "isotropic Poisson's ratio": 0.243, "elastic constant C₁₁": 288, "elastic constant C₁₂": 82.3, "elastic constant C₁₃": 82.3, "elastic constant C₃₃": 288, "elastic constant C₄₄": 87.6, "elastic constant C₆₆": 87.6}, "vCPU_hours": 1.2, "longest_run": "Our DFT code, LDA relaxation in a fixed cell for the elastic constants (16 atoms, 10×10×10 k-mesh, 4 steps): 2.7 min on 16 vCPUs (Intel Xeon)"}], "GGAs": [{"method": "AM05", "program": "VASP 6.6.1", "structure_from": "AM05", "calculation": "small strains", "values": {"bulk modulus": 144, "isotropic shear modulus": 91.0, "isotropic Young's modulus": 226, "isotropic Poisson's ratio": 0.239, "elastic constant C₁₁": 277, "elastic constant C₁₂": 77.5, "elastic constant C₁₃": 77.5, "elastic constant C₃₃": 277, "elastic constant C₄₄": 85.7, "elastic constant C₆₆": 85.7}}, {"method": "BLYP", "program": "our DFT code", "structure_from": "BLYP", "calculation": "small strains", "values": {"bulk modulus": 107, "isotropic shear modulus": 76.4, "isotropic Young's modulus": 185, "isotropic Poisson's ratio": 0.211, "elastic constant C₁₁": 216, "elastic constant C₁₂": 52.2, "elastic constant C₁₃": 52.2, "elastic constant C₃₃": 216, "elastic constant C₄₄": 72.8, "elastic constant C₆₆": 72.8}, "vCPU_hours": 0.68, "longest_run": "Our DFT code, BLYP relaxation in a fixed cell for the elastic constants (16 atoms, 9×9×9 k-mesh, 5 steps): 85 s on 16 vCPUs (AMD EPYC)"}, {"method": "PBE", "program": "our DFT code", "structure_from": "PBE", "calculation": "small strains", "values": {"bulk modulus": 129, "isotropic shear modulus": 84.5, "isotropic Young's modulus": 208, "isotropic Poisson's ratio": 0.232, "elastic constant C₁₁": 252, "elastic constant C₁₂": 68.2, "elastic constant C₁₃": 68.2, "elastic constant C₃₃": 252, "elastic constant C₄₄": 80.0, "elastic constant C₆₆": 80.0}, "vCPU_hours": 1.8, "longest_run": "Our DFT code, PBE relaxation in a fixed cell for the elastic constants (16 atoms, 9×9×9 k-mesh, 5 steps): 5.0 min on 16 vCPUs (Intel Xeon)"}, {"method": "PBEsol", "program": "our DFT code", "structure_from": "PBEsol", "calculation": "small strains", "values": {"bulk modulus": 144, "isotropic shear modulus": 90.2, "isotropic Young's modulus": 224, "isotropic Poisson's ratio": 0.242, "elastic constant C₁₁": 276, "elastic constant C₁₂": 78.4, "elastic constant C₁₃": 78.4, "elastic constant C₃₃": 276, "elastic constant C₄₄": 84.7, "elastic constant C₆₆": 84.7}, "vCPU_hours": 0.75, "longest_run": "Our DFT code, PBEsol relaxation in a fixed cell for the elastic constants (16 atoms, 9×9×9 k-mesh, 5 steps): 94 s on 16 vCPUs (AMD EPYC)"}, {"method": "PBEsol, Reuss's bound at 300 K, on the crystal relaxed again in that", "program": "Our DFT code; the learned potential PET-OMAD; the learned potential PET-MAD; the learned potential PET-OMat", "relaxed_again_from": "r²SCAN", "calculation": "quasi-harmonic phonons", "notes": ["Learned potentials only chose its wavevectors and screened its stability."], "values": {"bulk modulus": 140}, "details": {"bulk modulus": "and 144.1 at 0 K without vibrations"}, "vCPU_hours": 1.6, "longest_run": "Our DFT code, PBEsol single point (32 atoms, 48 k-points): 36 s on 16 vCPUs (AMD EPYC)"}, {"method": "revPBE", "program": "our DFT code", "structure_from": "revPBE", "calculation": "small strains", "values": {"bulk modulus": 124, "isotropic shear modulus": 82.8, "isotropic Young's modulus": 203, "isotropic Poisson's ratio": 0.227, "elastic constant C₁₁": 244, "elastic constant C₁₂": 64.5, "elastic constant C₁₃": 64.5, "elastic constant C₃₃": 244, "elastic constant C₄₄": 78.6, "elastic constant C₆₆": 78.6}, "vCPU_hours": 1.6, "longest_run": "Our DFT code, revPBE relaxation in a fixed cell for the elastic constants (16 atoms, 9×9×9 k-mesh, 5 steps): 4.8 min on 16 vCPUs (Intel Xeon)"}, {"method": "RPBE", "program": "our DFT code", "structure_from": "RPBE", "calculation": "small strains", "values": {"bulk modulus": 122, "isotropic shear modulus": 82.1, "isotropic Young's modulus": 201, "isotropic Poisson's ratio": 0.225, "elastic constant C₁₁": 240, "elastic constant C₁₂": 63.1, "elastic constant C₁₃": 63.1, "elastic constant C₃₃": 240, "elastic constant C₄₄": 78.0, "elastic constant C₆₆": 78.0}, "vCPU_hours": 1.3, "longest_run": "Our DFT code, RPBE relaxation in a fixed cell for the elastic constants (16 atoms, 9×9×9 k-mesh, 5 steps): 3.0 min on 16 vCPUs (Intel Xeon)"}], "GGAs with dispersion forces": [{"method": "BEEF-vdW", "program": "VASP 6.6.1", "structure_from": "BEEF-vdW", "calculation": "small strains", "values": {"bulk modulus": 118, "isotropic shear modulus": 81.1, "isotropic Young's modulus": 198, "isotropic Poisson's ratio": 0.221, "elastic constant C₁₁": 235, "elastic constant C₁₂": 60.2, "elastic constant C₁₃": 60.2, "elastic constant C₃₃": 235, "elastic constant C₄₄": 77.2, "elastic constant C₆₆": 77.2}}, {"method": "optB86b-vdW", "program": "VASP 6.6.1", "structure_from": "optB86b-vdW", "calculation": "small strains", "values": {"bulk modulus": 135, "isotropic shear modulus": 86.5, "isotropic Young's modulus": 214, "isotropic Poisson's ratio": 0.236, "elastic constant C₁₁": 262, "elastic constant C₁₂": 71.4, "elastic constant C₁₃": 71.4, "elastic constant C₃₃": 262, "elastic constant C₄₄": 81.2, "elastic constant C₆₆": 81.2}}, {"method": "optB88-vdW", "program": "VASP 6.6.1", "structure_from": "optB88-vdW", "calculation": "small strains", "values": {"bulk modulus": 127, "isotropic shear modulus": 83.3, "isotropic Young's modulus": 205, "isotropic Poisson's ratio": 0.231, "elastic constant C₁₁": 249, "elastic constant C₁₂": 66.1, "elastic constant C₁₃": 66.1, "elastic constant C₃₃": 249, "elastic constant C₄₄": 78.5, "elastic constant C₆₆": 78.5}}, {"method": "PBE+D3", "program": "our DFT code", "structure_from": "PBE+D3", "calculation": "small strains", "values": {"bulk modulus": 141, "isotropic shear modulus": 88.8, "isotropic Young's modulus": 220, "isotropic Poisson's ratio": 0.24, "elastic constant C₁₁": 271, "elastic constant C₁₂": 75.9, "elastic constant C₁₃": 75.9, "elastic constant C₃₃": 271, "elastic constant C₄₄": 83.4, "elastic constant C₆₆": 83.4}, "vCPU_hours": 1.1, "longest_run": "Our DFT code, PBE+D3 relaxation in a fixed cell for the elastic constants (16 atoms, 9×9×9 k-mesh, 5 steps): 2.4 min on 16 vCPUs (Intel Xeon)"}, {"method": "rev-vdW-DF2", "program": "VASP 6.6.1", "structure_from": "rev-vdW-DF2", "calculation": "small strains", "values": {"bulk modulus": 133, "isotropic shear modulus": 85.8, "isotropic Young's modulus": 212, "isotropic Poisson's ratio": 0.234, "elastic constant C₁₁": 259, "elastic constant C₁₂": 69.9, "elastic constant C₁₃": 69.9, "elastic constant C₃₃": 259, "elastic constant C₄₄": 80.6, "elastic constant C₆₆": 80.6}}, {"method": "revPBE+D3", "program": "our DFT code", "structure_from": "revPBE+D3", "calculation": "small strains", "values": {"bulk modulus": 147, "isotropic shear modulus": 90.9, "isotropic Young's modulus": 226, "isotropic Poisson's ratio": 0.243, "elastic constant C₁₁": 281, "elastic constant C₁₂": 79.7, "elastic constant C₁₃": 79.7, "elastic constant C₃₃": 281, "elastic constant C₄₄": 85.1, "elastic constant C₆₆": 85.1}, "vCPU_hours": 1.3, "longest_run": "Our DFT code, revPBE+D3 relaxation in a fixed cell for the elastic constants (16 atoms, 10×10×10 k-mesh, 5 steps): 2.5 min on 16 vCPUs (AMD EPYC)"}, {"method": "rVV10", "program": "VASP 6.6.1", "structure_from": "rVV10", "calculation": "small strains", "values": {"bulk modulus": 118, "isotropic shear modulus": 78.0, "isotropic Young's modulus": 192, "isotropic Poisson's ratio": 0.229, "elastic constant C₁₁": 231, "elastic constant C₁₂": 61.2, "elastic constant C₁₃": 61.2, "elastic constant C₃₃": 231, "elastic constant C₄₄": 73.7, "elastic constant C₆₆": 73.7}}, {"method": "vdW-DF-cx", "program": "VASP 6.6.1", "structure_from": "vdW-DF-cx", "calculation": "small strains", "values": {"bulk modulus": 141, "isotropic shear modulus": 88.9, "isotropic Young's modulus": 220, "isotropic Poisson's ratio": 0.239, "elastic constant C₁₁": 272, "elastic constant C₁₂": 75.3, "elastic constant C₁₃": 75.3, "elastic constant C₃₃": 272, "elastic constant C₄₄": 83.2, "elastic constant C₆₆": 83.2}}, {"method": "vdW-DF2", "program": "VASP 6.6.1", "structure_from": "vdW-DF2", "calculation": "small strains", "values": {"bulk modulus": 94.4, "isotropic shear modulus": 68.3, "isotropic Young's modulus": 165, "isotropic Poisson's ratio": 0.209, "elastic constant C₁₁": 193, "elastic constant C₁₂": 45.2, "elastic constant C₁₃": 45.2, "elastic constant C₃₃": 193, "elastic constant C₄₄": 64.9, "elastic constant C₆₆": 64.9}}, {"method": "vdW-DF3-opt2", "program": "VASP 6.6.1", "structure_from": "vdW-DF3-opt2", "calculation": "small strains", "values": {"bulk modulus": 133, "isotropic shear modulus": 86.1, "isotropic Young's modulus": 213, "isotropic Poisson's ratio": 0.234, "elastic constant C₁₁": 260, "elastic constant C₁₂": 70.3, "elastic constant C₁₃": 70.3, "elastic constant C₃₃": 260, "elastic constant C₄₄": 80.8, "elastic constant C₆₆": 80.8}}], "meta-GGAs": [{"method": "LAK", "program": "VASP 6.6.1", "structure_from": "LAK", "calculation": "small strains", "values": {"bulk modulus": 127, "isotropic shear modulus": 92.2, "isotropic Young's modulus": 223, "isotropic Poisson's ratio": 0.207, "elastic constant C₁₁": 258, "elastic constant C₁₂": 61.3, "elastic constant C₁₃": 61.3, "elastic constant C₃₃": 258, "elastic constant C₄₄": 88.4, "elastic constant C₆₆": 88.4}}, {"method": "MS2", "program": "VASP 6.6.1", "structure_from": "MS2", "calculation": "small strains", "values": {"bulk modulus": 147, "isotropic shear modulus": 97.1, "isotropic Young's modulus": 239, "isotropic Poisson's ratio": 0.229, "elastic constant C₁₁": 287, "elastic constant C₁₂": 77.2, "elastic constant C₁₃": 77.2, "elastic constant C₃₃": 287, "elastic constant C₄₄": 92.3, "elastic constant C₆₆": 92.3}}, {"method": "OFR2", "program": "VASP 6.6.1", "structure_from": "OFR2", "calculation": "small strains", "values": {"bulk modulus": 149, "isotropic shear modulus": 93.4, "isotropic Young's modulus": 232, "isotropic Poisson's ratio": 0.241, "elastic constant C₁₁": 286, "elastic constant C₁₂": 80.3, "elastic constant C₁₃": 80.3, "elastic constant C₃₃": 286, "elastic constant C₄₄": 87.5, "elastic constant C₆₆": 87.5}}, {"method": "revTPSS", "program": "VASP 6.6.1", "structure_from": "revTPSS", "calculation": "small strains", "values": {"bulk modulus": 140, "isotropic shear modulus": 88.5, "isotropic Young's modulus": 219, "isotropic Poisson's ratio": 0.238, "elastic constant C₁₁": 269, "elastic constant C₁₂": 74.8, "elastic constant C₁₃": 74.8, "elastic constant C₃₃": 269, "elastic constant C₄₄": 83.2, "elastic constant C₆₆": 83.2}}, {"method": "r²SCAN", "program": "our DFT code", "structure_from": "r²SCAN", "calculation": "small strains", "values": {"bulk modulus": 143, "isotropic shear modulus": 97.3, "isotropic Young's modulus": 238, "isotropic Poisson's ratio": 0.224, "elastic constant C₁₁": 285, "elastic constant C₁₂": 72.8, "elastic constant C₁₃": 72.8, "elastic constant C₃₃": 285, "elastic constant C₄₄": 91.9, "elastic constant C₆₆": 91.9}, "vCPU_hours": 0.99, "longest_run": "Our DFT code, r²SCAN relaxation in a fixed cell for the elastic constants (16 atoms, 9×9×9 k-mesh, 4 steps): 1.9 min on 16 vCPUs (AMD EPYC)"}, {"method": "r²SCAN", "program": "VASP 6.6.1", "structure_from": "r²SCAN", "calculation": "small strains", "values": {"bulk modulus": 144, "isotropic shear modulus": 96.9, "isotropic Young's modulus": 237, "isotropic Poisson's ratio": 0.225, "elastic constant C₁₁": 285, "elastic constant C₁₂": 73.2, "elastic constant C₁₃": 73.2, "elastic constant C₃₃": 285, "elastic constant C₄₄": 91.4, "elastic constant C₆₆": 91.4}}, {"method": "r²SCAN+D3", "program": "our DFT code", "structure_from": "r²SCAN+D3", "calculation": "small strains", "values": {"bulk modulus": 149, "isotropic shear modulus": 99.3, "isotropic Young's modulus": 244, "isotropic Poisson's ratio": 0.227, "elastic constant C₁₁": 294, "elastic constant C₁₂": 76.3, "elastic constant C₁₃": 76.3, "elastic constant C₃₃": 294, "elastic constant C₄₄": 93.5, "elastic constant C₆₆": 93.5}, "vCPU_hours": 1.1, "longest_run": "Our DFT code, r²SCAN+D3 relaxation in a fixed cell for the elastic constants (16 atoms, 9×9×9 k-mesh, 4 steps): 2.3 min on 16 vCPUs (AMD EPYC)"}, {"method": "r²SCAN+D4", "program": "our DFT code", "structure_from": "r²SCAN+D4", "calculation": "small strains", "values": {"bulk modulus": 148, "isotropic shear modulus": 98.7, "isotropic Young's modulus": 242, "isotropic Poisson's ratio": 0.227, "elastic constant C₁₁": 292, "elastic constant C₁₂": 75.8, "elastic constant C₁₃": 75.8, "elastic constant C₃₃": 292, "elastic constant C₄₄": 93.1, "elastic constant C₆₆": 93.1}, "vCPU_hours": 1.2, "longest_run": "Our DFT code, r²SCAN+D4 relaxation in a fixed cell for the elastic constants (16 atoms, 9×9×9 k-mesh, 5 steps): 2.5 min on 16 vCPUs (AMD EPYC)"}, {"method": "r²SCAN+rVV10", "program": "our DFT code", "structure_from": "r²SCAN+rVV10", "calculation": "small strains", "values": {"bulk modulus": 148, "isotropic shear modulus": 98.3, "isotropic Young's modulus": 241, "isotropic Poisson's ratio": 0.228, "elastic constant C₁₁": 291, "elastic constant C₁₂": 76.1, "elastic constant C₁₃": 76.1, "elastic constant C₃₃": 291, "elastic constant C₄₄": 92.5, "elastic constant C₆₆": 92.5}, "vCPU_hours": 1.2, "longest_run": "Our DFT code, r²SCAN+rVV10 relaxation in a fixed cell for the elastic constants (16 atoms, 9×9×9 k-mesh, 4 steps): 2.4 min on 16 vCPUs (AMD EPYC)"}, {"method": "r²SCAN, Reuss's bound at 300 K", "program": "Our DFT code; the learned potential PET-OMAD; the learned potential PET-MAD; the learned potential PET-OMat", "structure_from": "r²SCAN", "calculation": "quasi-harmonic phonons", "notes": ["Learned potentials only chose its wavevectors and screened its stability."], "values": {"bulk modulus": 140}, "details": {"bulk modulus": "and 143.5 at 0 K without vibrations"}, "vCPU_hours": 3.2, "longest_run": "Our DFT code, r²SCAN single point (32 atoms, 96 k-points): 1.8 min on 16 vCPUs (AMD EPYC)"}, {"method": "SCAN", "program": "VASP 6.6.1", "structure_from": "SCAN", "calculation": "small strains", "values": {"bulk modulus": 150, "isotropic shear modulus": 99.8, "isotropic Young's modulus": 245, "isotropic Poisson's ratio": 0.228, "elastic constant C₁₁": 295, "elastic constant C₁₂": 77.4, "elastic constant C₁₃": 77.4, "elastic constant C₃₃": 295, "elastic constant C₄₄": 94.2, "elastic constant C₆₆": 94.2}}], "hybrid functionals": [{"method": "B3LYP", "program": "our DFT code", "structure_from": "B3LYP", "calculation": "small strains in a hybrid", "caution": "Some of these results are doubtful; see the notes after them.", "values": {"bulk modulus": 128, "isotropic shear modulus": 93.2, "isotropic Young's modulus": 225, "isotropic Poisson's ratio": 0.207, "elastic constant C₁₁": 261, "elastic constant C₁₂": 61.6, "elastic constant C₁₃": 61.6, "elastic constant C₃₃": 261, "elastic constant C₄₄": 89.0, "elastic constant C₆₆": 89.0}, "vCPU_hours": 0.61, "longest_run": "Our DFT code, B3LYP relaxation in a fixed cell for the elastic constants (16 atoms, 3×3×3 k-mesh, 4 steps): 58 s on 16 vCPUs (Intel Xeon)", "notes_on_the_results": {"notes": ["Our DFT code strained the relaxed crystal in B3LYP. Its stresses aren't corrected for its coarse k-mesh, since r²SCAN's gap is so narrow that a strain may close it."]}}, {"method": "HSE06", "program": "our DFT code", "structure_from": "HSE06", "calculation": "small strains in HSE06", "notes": ["Our DFT code strained the relaxed crystal in HSE06. Its stresses are corrected for a coarse k-mesh by runs of r²SCAN."], "values": {"bulk modulus": 152, "isotropic shear modulus": 102, "isotropic Young's modulus": 249, "isotropic Poisson's ratio": 0.227, "elastic constant C₁₁": 298, "elastic constant C₁₂": 78.9, "elastic constant C₁₃": 78.9, "elastic constant C₃₃": 298, "elastic constant C₄₄": 96.6, "elastic constant C₆₆": 96.6}, "vCPU_hours": 1.9, "longest_run": "Our DFT code, r²SCAN relaxation in a fixed cell for the elastic constants (16 atoms, 8×8×8 k-mesh, 4 steps): 3.1 min on 16 vCPUs (Intel Xeon)"}, {"method": "HSE06+D3", "program": "our DFT code", "structure_from": "HSE06+D3", "calculation": "small strains in HSE06", "notes": ["Our DFT code strained the relaxed crystal in HSE06+D3. Its stresses are corrected for a coarse k-mesh by runs of r²SCAN+rVV10."], "values": {"bulk modulus": 166, "isotropic shear modulus": 106, "isotropic Young's modulus": 263, "isotropic Poisson's ratio": 0.236, "elastic constant C₁₁": 320, "elastic constant C₁₂": 88.8, "elastic constant C₁₃": 88.8, "elastic constant C₃₃": 320, "elastic constant C₄₄": 100, "elastic constant C₆₆": 100}, "vCPU_hours": 1.4, "longest_run": "Our DFT code, r²SCAN+rVV10 relaxation in a fixed cell for the elastic constants (16 atoms, 8×8×8 k-mesh, 4 steps): 1.9 min on 16 vCPUs (AMD EPYC)"}, {"method": "HSEsol", "program": "our DFT code", "structure_from": "HSEsol", "calculation": "small strains in a hybrid", "notes": ["Our DFT code strained the relaxed crystal in HSEsol. Its stresses are corrected for a coarse k-mesh by runs of r²SCAN."], "values": {"bulk modulus": 161, "isotropic shear modulus": 105, "isotropic Young's modulus": 259, "isotropic Poisson's ratio": 0.232, "elastic constant C₁₁": 313, "elastic constant C₁₂": 85.1, "elastic constant C₁₃": 85.1, "elastic constant C₃₃": 313, "elastic constant C₄₄": 99.6, "elastic constant C₆₆": 99.6}, "vCPU_hours": 2.6, "longest_run": "Our DFT code, HSEsol relaxation in a fixed cell for the elastic constants (16 atoms, 2×2×2 k-mesh, 4 steps): 2.1 min on 16 vCPUs (Intel Xeon)"}, {"method": "PBE0", "program": "our DFT code", "structure_from": "PBE0", "calculation": "small strains in a hybrid", "notes": ["Our DFT code strained the relaxed crystal in PBE0. Its stresses are corrected for a coarse k-mesh by runs of r²SCAN."], "values": {"bulk modulus": 153, "isotropic shear modulus": 103, "isotropic Young's modulus": 252, "isotropic Poisson's ratio": 0.226, "elastic constant C₁₁": 300, "elastic constant C₁₂": 79.3, "elastic constant C₁₃": 79.3, "elastic constant C₃₃": 300, "elastic constant C₄₄": 97.7, "elastic constant C₆₆": 97.7}, "vCPU_hours": 1.4, "longest_run": "Our DFT code, r²SCAN relaxation in a fixed cell for the elastic constants (16 atoms, 8×8×8 k-mesh, 4 steps): 97 s on 16 vCPUs (AMD EPYC)"}, {"method": "r²SCAN0", "program": "our DFT code", "structure_from": "r²SCAN0", "calculation": "small strains in a hybrid", "notes": ["Our DFT code strained the relaxed crystal in r²SCAN0. Its stresses are corrected for a coarse k-mesh by runs of r²SCAN."], "values": {"bulk modulus": 160, "isotropic shear modulus": 110, "isotropic Young's modulus": 269, "isotropic Poisson's ratio": 0.221, "elastic constant C₁₁": 319, "elastic constant C₁₂": 81.2, "elastic constant C₁₃": 81.2, "elastic constant C₃₃": 319, "elastic constant C₄₄": 105, "elastic constant C₆₆": 105}, "vCPU_hours": 1.5, "longest_run": "Our DFT code, r²SCAN relaxation in a fixed cell for the elastic constants (16 atoms, 8×8×8 k-mesh, 4 steps): 1.8 min on 16 vCPUs (AMD EPYC)"}, {"method": "r²SCANh", "program": "our DFT code", "structure_from": "r²SCANh", "calculation": "small strains in a hybrid", "notes": ["Our DFT code strained the relaxed crystal in r²SCANh. Its stresses are corrected for a coarse k-mesh by runs of r²SCAN."], "values": {"bulk modulus": 151, "isotropic shear modulus": 103, "isotropic Young's modulus": 251, "isotropic Poisson's ratio": 0.222, "elastic constant C₁₁": 299, "elastic constant C₁₂": 76.4, "elastic constant C₁₃": 76.4, "elastic constant C₃₃": 299, "elastic constant C₄₄": 97.4, "elastic constant C₆₆": 97.4}, "vCPU_hours": 1.4, "longest_run": "Our DFT code, r²SCAN relaxation in a fixed cell for the elastic constants (16 atoms, 8×8×8 k-mesh, 5 steps): 1.8 min on 16 vCPUs (AMD EPYC)"}], "the RPA": [{"method": "RPA", "program": "VASP 6.6.1; our DFT code", "structure_from": "r²SCAN", "calculation": "the RPA on the bulk modulus", "uncertainty_of_the_calculation": {"bulk modulus": 15}, "values": {"bulk modulus": 143}}]}, "without_a_value": [{"methods": ["AFQMC on the volume, on r²SCAN in our DFT code"], "why": "Our set-up doesn't run it: The RPA that corrects AFQMC could outlast the 20 hours that a run is given here. That limit goes by the cell's volume and electrons, the number of its symmetry operations, and an estimate of its k-mesh, which changes in steps, so that a slightly larger cell can be within it. It is reached sooner with the d shell of Ir."}]}